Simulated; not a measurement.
{"formula": "BaZnOTe", "space_group": "P3m1", "property": "band gap under pressure", "method": {"name": "r²SCAN+rVV10, from cells of slightly less and more volume with the shape and atoms relaxed, at 0 K", "program": "dft", "known_error": "In our tests of r²SCAN on nine mostly stiff crystals without moments, the gap's dE/d ln V was on average 1.0 eV from the measured one and its dE/dP 7 meV per GPa, though a soft crystal's error per GPa can be many times that."}, "notes": ["The slopes leave out spin–orbit coupling, which can change them.", "The remaining notes are on the crystal's structure and ground state.", "The gap of an oxide of Zn, Cd, In or tetravalent Sn in r²SCAN+rVV10 is often half the real one.", "With spin–orbit coupling a gap in r²SCAN+rVV10 is usually too narrow, so it needn't be nearer the real one than the gap without."], "structure": {"cell": {"a": 4.319, "c": 6.237}, "sites": [["Ba", "1a", 0, 0, 0], ["Zn", "1b", "1/3", "2/3", 0.4026], ["O", "1b", "1/3", "2/3", 0.0997], ["Te", "1c", "2/3", "1/3", 0.5599]], "relaxed_in": "r²SCAN+rVV10", "starting_structure": "a calculated one from the Alexandria database"}, "values": {"gap_slope_with_pressure_meV_per_GPa": 50.4, "gap_slope_with_log_volume_eV": -2.39, "least_direct_gap_slope_with_log_volume_eV": -2.39, "hydrostatic_bulk_modulus_GPa": 47.3}, "ground_state": {"method": "r²SCAN+rVV10", "program": "dft", "energy_above_hull_meV_per_atom": 48, "band_gap_eV": 2.46, "band_gap_with_spin_orbit_eV": 2.21, "magnetic_order": "none"}, "notes_on_the_results": {"notes": ["With 2% less and more volume (steps of 0.02 in ln V), and the shape and atoms relaxed, the pressure changes by +0.99 and −0.91 GPa, which is a bulk modulus of 47.3 GPa. Each 1% of volume changes a by 0.20% and c by 0.60%.", "The r²SCAN+rVV10 gap changes by +44 meV when squeezed and by −52 meV when stretched, so dE/d ln V is −2.39 eV and dE/dP is 50.4 meV per GPa.", "The gap stays direct, so the least direct gap has nearly the same slope.", "The remaining notes are on the crystal's structure and ground state.", "Another structure of this formula, one from Alexandria in space group P6_3mc, lies 14 meV per atom below the crystal."]}, "run_times": {"this_property": ["r²SCAN+rVV10 relaxation in a fixed cell, 5 runs (4 atoms, 450 k-points): from 10 s (1 step) to 19 s (4 steps) on 4 vCPUs (AMD EPYC), summing to 74 s.", "r²SCAN+rVV10 single point with band energies, 3 runs (4 atoms, 108 k-points, bands at 46 k-points): 8 to 9 s each on 4 vCPUs (AMD EPYC), summing to 26 s.", "Together these used 6.7 vCPU-minutes."]}}